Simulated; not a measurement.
{"formula": "Ba2AlNbO6", "space_group": "Fm-3m", "property": "point defect", "of": {"defect": "interstitial O"}, "method": {"name": "r²SCAN supercell at one k-point, searched from several starting structures in PBEsol, corrected for its size, and set against HSE06's band edges", "program": "VASP 6.6.1, with our DFT code for the band edges and the permittivity, and pydefect 0.10.1 for the correction"}, "notes": ["O₂ is taken as no richer than at 1000 K and 1 bar, and all else is at 0 K.", "The remaining notes are on the crystal's structure and ground state.", "In a wide-gap oxide of Ti, V, Nb, Ta, Mo or W, the gap in r²SCAN is typically 0 to 15% below the measured edge of absorption, by our tests."], "caution": "Some of these results are doubtful; see the notes after them.", "structure": {"cell": {"a": 7.976}, "sites": [["Ba", "8c", 0.25, 0.25, 0.25], ["Al", "4a", 0, 0, 0], ["Nb", "4b", 0.5, 0.5, 0.5], ["O", "24e", 0.2476, 0, 0]], "relaxed_in": "r²SCAN", "starting_structure": "a calculated one from the Alexandria database"}, "values": {"host_band_gap_eV": 4.49, "stable_charges": [2, 1, 0, -1, -2], "transition_levels": [{"charges": "+2/+1", "above_valence_band_eV": 0.28, "below_conduction_band_eV": 4.21}, {"charges": "+1/0", "above_valence_band_eV": 0.94, "below_conduction_band_eV": 3.55}, {"charges": "0/-1", "above_valence_band_eV": 3.53, "below_conduction_band_eV": 0.96}, {"charges": "-1/-2", "above_valence_band_eV": 3.55, "below_conduction_band_eV": 0.94}], "formation_energy_with_fermi_level_at_valence_band_top_eV": {"+2": 2.17, "+1": 2.44, "0": 3.38, "-1": 6.91, "-2": 10.46}, "formation_energy_with_fermi_level_in_mid_gap_eV": 3.38, "growth_for_these_energies": {"favours_the_defect": "most", "chemical_potentials_from_elements_at_0_K_eV": {"O": -1.1}, "in_equilibrium_with": ["the phases into which the crystal would decompose, in its place", "O₂ gas at 1000 K and 1 bar"]}, "opposite_growth": {"chemical_potentials_from_elements_at_0_K_eV": {"O": -4.38}, "in_equilibrium_with": ["the phases into which the crystal would decompose, in its place", "solid BaAl₂O₄ from the Materials Project", "solid Ba₅Nb₄O₁₅ from the Materials Project", "solid Ba₄AlNbO₈ (structure by analogy)", "solid Ba₇Nb₆O₂₁ (structure by analogy)"], "adds_to_formation_energy_eV": 3.28}, "unpaired_electrons": {"+2": 0, "+1": 1, "0": 0, "-1": 1, "-2": 0}, "capture_of_a_carrier": {"charge_before": -1, "captures": "hole", "zero_phonon_line_eV": 3.53, "relaxation_energy_eV": 2.14, "mean_phonon_energy_meV": 38, "huang_rhys_factor": 55.6, "classical_barrier_to_nonradiative_capture_eV": 0.22, "emission_peak_if_radiative_eV": 1.39, "emission_width_at_300_K_eV": 0.85}}, "ground_state": {"method": "r²SCAN", "program": "our DFT code", "energy_above_hull_meV_per_atom": 10, "magnetic_order": "none"}, "notes_on_the_results": {"notes": ["Charges from +2 to −2 were calculated, in a supercell of 60 atoms whose images lie 9.8 Å apart. There, at one mean-value k-point, away from Γ, VASP relaxed 16 defect structures with PBEsol, and then, with r²SCAN, the best at each charge that the defect held. A relaxation stops, often at its first step in the second functional, once it is predicted to gain under 4 meV more in the first or 8 meV in the second, and that gain is counted. One that runs out of steps may have up to 50 meV left. The size correction (after Kumagai and Oba) uses a static permittivity of 28.", "Aligned by the mean electrostatic potential, HSE06's valence-band top lies 0.78 eV below r²SCAN's, and its conduction-band bottom 0.31 eV above r²SCAN's, whose gap is 3.40 eV with the supercell's settings. Unless it is said below, a deep level stays put while those edges move, so its depth changes by that edge's shift.", "At a charge of −2, it has 1 Nb at 1.86 Å, 2 O at 2.21 Å and 2 Ba at 2.33 Å. At a charge of −1, with one unpaired electron and 88% of the atoms' spin on three O, it has 1 Nb at 1.90 Å, 2 O at 2.05 Å and 2 Ba at 2.37 Å. At a charge of 0, it has 1 O at 1.46 Å. At a charge of +1, with one unpaired electron and 63% of the atoms' spin on two O, it has 1 O at 1.34 Å. At a charge of +2, it has 2 O at 1.46 Å.", "These energies put the crystal 10 meV per atom above its competing phases of other formulas, which is within the functional's error, so it is taken as level with them, which narrows the chemical potentials' range or fixes them. From its element at 0 K, whatever else that would form, it costs 1.10 eV less.", "At a charge of −1 the defect can capture a hole from the valence-band top, which frees 3.53 eV. The atoms then move, by 4.2 amu^½ Å in mass-weighted distance, and give 2.14 eV to phonons, so the emission peaks at 1.39 eV. Of that relaxation, 0.37 eV is the correction for the cell's size, mostly for the ions' polarisation beyond it. The motion and its forces are only those within the cell. By the forces that set off that motion, the phonons' mean energy is 38 meV, and so the Huang–Rhys factor is 56. That makes the band 0.68 eV wide at half its height in the cold, and 0.85 eV at 300 K. The two states' parabolas cross 0.22 eV up, which is the classical barrier to capture without light. Any error in HSE06's gap passes into these energies. Stiff modes rule the phonons' mean energy, so the Huang–Rhys factor is a lower bound. The hole is taken from its band's edge, though by this method it first traps itself in this crystal, by 0.30 eV, which would lower the zero-phonon line by as much. In our tests in GaN, this method's emission peaks were 0.15 to 0.9 eV too low.", "That near the valence-band top, and at so high a charge, (+2/+1) may not lie in the gap at all, given the error of the correction for the cell's size.", "The level (+2/+1) lies inside r²SCAN's own valence band, and would leave the gap if it moved with that edge to HSE06's. By this method, the last hole at a charge of +2 is bound hardly more deeply, if at all, than one that traps itself in the perfect crystal, which gains 0.30 eV with its self-interaction avoided. So it may belong or pass to the host, and that charge may not be stable. The charge −1 is stable by only 0.01 eV, which is within this method's error, so it may not be stable at all. Each charge's spin was chosen at a k-point that splits degenerate levels, and in PBEsol unless another came close there, so a higher one may be the true one. Only its likeliest places were calculated, so a lower one may have been missed. Only the nearest neighbours are listed, so longer bonds may be left out. In such a compound of Nb, HSE06's gap may be too wide as well as too narrow, and the levels' depths err with it. The edges' error also passes into the formation energies of charged states, and of those with a shallow or localised carrier."], "on_the_method": {"known_error": "This sort of defect wasn't checked systematically, but donors' levels deeper than 0.1 eV were 0.4 eV from measured ones on average, and anion vacancies' 0.6 eV; formation energies were 0.5 eV off for Schottky and Frenkel pairs, nearly all in halides, and a like calculation of neutral oxygen vacancies was 0.8 eV off."}}, "run_times": {"this_property": ["Our DFT code, r²SCAN single point (10 atoms, 4×4×4 k-mesh): 4 s on 4 vCPUs (AMD EPYC).", "Our DFT code, HSE06 single point (10 atoms, 4×4×4 k-mesh): 10 s on 16 vCPUs (AMD EPYC).", "Our DFT code, r²SCAN single point with band energies (10 atoms, 5×5×5 k-mesh, bands at 4 k-points): 6 s on 4 vCPUs (AMD EPYC).", "Our DFT code, r²SCAN DFPT Γ-point phonons, permittivity and Born charges with their ground state (10 atoms, 4×4×4 k-mesh, further k-points of its own for the field's response): 22 s on 4 vCPUs (AMD EPYC).", "pydefect, finite-size charge corrections, 16 runs: 1 to 2 s each on 4 vCPUs (AMD EPYC), summing to 31 s.", "Its runs, timed or not, include those on the perfect crystal, and any on an element, but not those behind its hull of competing phases."]}}